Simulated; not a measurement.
{"material": "amorphous B₄₂Al₂₈Si₁₆Ca₁₄ oxynitride with 11% N", "family": "silicate glasses and oxynitrides", "design": {"base": "B", "second": "Si", "second_percent": 16, "third": "Al", "third_percent": 28, "fourth": "Ca", "fourth_percent": 14, "nitrogen": 11}, "nominal_atomic_percent": {"Al": 11.52, "B": 17.27, "Ca": 5.76, "N": 6.48, "O": 52.39, "Si": 6.58}, "method": "One cell of this glass, which learned potentials quenched from the melt and DFT then relaxed. One cell's values scatter about the glass's. Springs kept the hot anions from pairing. So fast a quench leaves more disorder than a real glass has, and the composition may really crystallise or unmix. VASP then calculated the cells in r²SCAN+rVV10 at one k-point, without spin. A cell counts as relaxed if no force is over 0.15 eV/Å. A learned potential proposes how the ions follow a strain or a field, and directions in which it slides are pinned. That can leave one cell's modulus a fifth too high. The moduli are Voigt's averages, an upper bound. Neighbours are counted within 1.32 times the cation's usual distance to its three nearest anions, and their means are over the cations. The mean bond length averages each kind of bond's median. The formation energy is from the elements' crystals and molecules, whose runs had their own cutoff and k-meshes, with no correction. The electrons' responses are plain r²SCAN's. The spectrum is of independent electrons on a finer mesh, with the empty bands raised by HSE06's shift. Tauc's line is fitted where α is 30,000 to 200,000 per cm, and no gap is given where it ends well below the cells' lowest transitions. The index is at 633 nm, from ε∞ in a finite field, with that spectrum's dispersion.", "check_against_measurements": {"summary": "Against measurements on dense films and bulk glasses of oxides and oxynitrides, this method's mean error, and its root-mean-square error in a change, were: density 1% low and 5% (45 cases); Young's modulus 18% low and 21% (29 cases); index 1% high and 3% (34 cases); dielectric constant κ 3% low and 37% (76 cases); Tauc gap 13% low and 23% (31 cases, and 1 with no value). Over amorphous materials of all sorts, they were 1% high and 2% for 50 bond lengths, and 1% high and 13% for 53 coordination numbers. No formation energy or thermal conductivity was compared.", "properties": {"density": {"bar": "met", "least_change_taken_as_resolved": "12%"}, "Young's modulus": {"bar": "missed, with an error in a change of 21% (23% among films), against a bar of 11% and 64% for predicting no change", "least_change_taken_as_resolved": "26%"}, "refractive index": {"bar": "missed, with an error in a change of 4.1% among films, against a bar of 3.5% and 19% for predicting no change", "least_change_taken_as_resolved": "7%"}, "dielectric constant κ": {"bar": "missed, with an error in a change of 37% (45% among films), against a bar of 15% and 90% for predicting no change", "least_change_taken_as_resolved": "57%"}, "Tauc gap": {"bar": "missed, with an error in a change of 23%, against a bar of 9% and 39% for predicting no change", "least_change_taken_as_resolved": "26%"}, "mean bond length": {"bar": "missed, with an error in a change of 2.7% among films, against a bar of 2% and 22% for predicting no change", "least_change_taken_as_resolved": "4%"}, "mean coordination number": {"bar": "missed, with an error in a change of 13% (15% among films), against a bar of 10% and 69% for predicting no change", "least_change_taken_as_resolved": "17%"}}}, "atoms_in_the_cell": {"Al": 11, "B": 17, "Ca": 6, "N": 6, "O": 53, "Si": 7}, "density_g_per_cm3": 2.462, "mean_coordination": 3.927, "mean_bond_length_angstrom": 1.788, "formation_energy_ev_per_atom": -2.715, "failures": ["It gave no elastic constants. They came out unstable, which this method's noise can cause."], "structure_from_the_learned_potential": {"cubic_cell_side_angstrom": 10.758, "positions_angstrom": {"Al": [[0.311, 9.151, 6.16], [6.012, 7.348, 5.437], [7.51, 3.94, 8.333], [4.169, 7.765, 2.324], [3.734, 1.047, 9.566], [7.994, 0.638, 3.33], [3.69, 7.168, 7.41], [2.767, 8.767, 10.233], [5.995, 10.282, 7.331], [6.592, 7.167, 8.485], [2.463, 0.645, 3.327]], "B": [[6.421, 1.499, 8.474], [6.247, 9.809, 1.492], [3.703, 6.481, 10.305], [10.348, 3.806, 9.192], [1.816, 10.458, 8.084], [5.033, 4.784, 9.058], [8.536, 2.969, 6.244], [6.481, 3.054, 3.094], [8.642, 6.58, 4.518], [10.493, 7.416, 9.345], [2.014, 8.625, 4.051], [4.02, 10.361, 1.26], [0.914, 3.202, 0.442], [3.643, 4.483, 7.026], [9.249, 7.673, 7.442], [3.287, 3.832, 10.498], [6.442, 8.874, 10.024]], "Ca": [[5.651, 2.306, 5.736], [6.51, 5.519, 0.785], [9.313, 3.845, 2.079], [1.078, 6.144, 3.795], [1.032, 2.069, 6.778], [10.303, 4.976, 6.743]], "N": [[9.364, 8.747, 6.56], [4.891, 9.331, 1.764], [7.473, 3.706, 6.527], [4.126, 5.069, 10.181], [0.938, 8.249, 4.808], [7.737, 7.537, 4.618]], "O": [[2.815, 9.915, 4.342], [3.137, 4.821, 3.834], [5.443, 5.718, 5.006], [6.364, 5.208, 9.062], [7.033, 0.976, 7.348], [6.423, 7.511, 10.257], [0.826, 2.237, 1.411], [2.39, 0.912, 8.437], [6.658, 9.848, 0.149], [10.149, 8.678, 9.747], [0.571, 3.64, 8.288], [5.433, 7.005, 7.179], [3.486, 7.267, 0.625], [4.995, 6.161, 2.473], [10.486, 3.44, 10.539], [2.554, 2.095, 4.272], [0.194, 5.45, 1.946], [10.214, 10.636, 0.777], [3.711, 10.324, 10.609], [4.76, 10.738, 6.026], [7.058, 10.342, 2.381], [6.707, 9.095, 6.185], [1.067, 4.123, 5.206], [2.97, 5.636, 6.979], [2.019, 3.978, 0.223], [0.824, 0.236, 3.018], [8.629, 5.732, 0.94], [1.986, 9.319, 8.747], [1.489, 8.976, 0.612], [9.511, 5.668, 4.528], [3.819, 2.634, 10.236], [3.496, 7.301, 9.181], [8.545, 10.37, 4.617], [5.23, 0.774, 8.676], [3.455, 3.447, 6.122], [8.161, 6.947, 7.784], [4.881, 8.355, 4.484], [9.307, 1.548, 2.55], [9.137, 4.312, 8.796], [3.341, 8.613, 6.562], [7.084, 3.668, 2.085], [9.677, 2.474, 6.031], [6.318, 9.077, 8.654], [6.797, 2.574, 9.162], [0.025, 6.432, 10.226], [6.922, 1.968, 3.829], [3.502, 0.625, 1.958], [5.269, 3.566, 3.595], [10.486, 7.144, 7.972], [0.998, 10.534, 6.956], [2.6, 7.832, 3.107], [10.0, 7.97, 1.485], [4.623, 4.132, 7.933]], "Si": [[4.044, 9.438, 5.366], [2.501, 3.619, 4.754], [4.769, 5.13, 3.707], [8.145, 9.06, 5.422], [10.08, 6.396, 0.993], [10.669, 9.102, 0.514], [10.667, 0.934, 1.926]]}}, "structure_relaxed_by_dft": {"cubic_cell_side_angstrom": 10.765, "positions_angstrom": {"Al": [[0.295, 9.169, 6.134], [6.013, 7.36, 5.457], [7.516, 3.966, 8.339], [4.173, 7.77, 2.325], [3.738, 1.046, 9.559], [7.993, 0.635, 3.352], [3.688, 7.191, 7.416], [2.771, 8.77, 10.224], [6.001, 10.29, 7.332], [6.589, 7.169, 8.504], [2.458, 0.633, 3.329]], "B": [[6.436, 1.508, 8.473], [6.255, 9.815, 1.508], [3.703, 6.48, 10.321], [10.364, 3.816, 9.193], [1.813, 10.454, 8.077], [5.031, 4.788, 9.062], [8.529, 2.983, 6.24], [6.492, 3.065, 3.109], [8.64, 6.579, 4.518], [10.512, 7.407, 9.355], [2.012, 8.619, 4.048], [4.019, 10.357, 1.248], [0.913, 3.213, 0.458], [3.642, 4.5, 7.02], [9.253, 7.68, 7.461], [3.289, 3.832, 10.506], [6.438, 8.896, 10.036]], "Ca": [[5.646, 2.31, 5.742], [6.526, 5.537, 0.794], [9.322, 3.838, 2.096], [1.085, 6.151, 3.789], [1.015, 2.062, 6.783], [10.323, 4.984, 6.736]], "N": [[9.369, 8.742, 6.565], [4.897, 9.344, 1.771], [7.467, 3.719, 6.533], [4.121, 5.067, 10.185], [0.939, 8.246, 4.805], [7.734, 7.543, 4.611]], "O": [[2.816, 9.921, 4.341], [3.143, 4.826, 3.832], [5.438, 5.735, 5.024], [6.363, 5.227, 9.064], [7.057, 0.968, 7.356], [6.415, 7.529, 10.275], [0.796, 2.251, 1.438], [2.397, 0.902, 8.426], [6.668, 9.867, 0.159], [10.153, 8.668, 9.767], [0.582, 3.647, 8.284], [5.431, 7.014, 7.194], [3.492, 7.27, 0.631], [5.009, 6.168, 2.481], [10.501, 3.44, 10.537], [2.569, 2.094, 4.255], [0.207, 5.427, 1.947], [10.229, 10.639, 0.788], [3.729, 10.32, 10.593], [4.782, 10.76, 6.009], [7.074, 10.331, 2.404], [6.711, 9.093, 6.194], [1.067, 4.121, 5.196], [2.973, 5.658, 6.968], [2.029, 3.974, 0.252], [0.811, 0.236, 3.043], [8.651, 5.725, 0.936], [1.975, 9.315, 8.748], [1.503, 8.989, 0.606], [9.516, 5.671, 4.533], [3.816, 2.63, 10.23], [3.501, 7.305, 9.188], [8.562, 10.375, 4.634], [5.232, 0.787, 8.66], [3.455, 3.458, 6.114], [8.162, 6.965, 7.816], [4.882, 8.357, 4.49], [9.3, 1.543, 2.569], [9.152, 4.32, 8.789], [3.368, 8.652, 6.584], [7.094, 3.692, 2.103], [9.682, 2.501, 6.026], [6.309, 9.092, 8.662], [6.804, 2.591, 9.161], [0.052, 6.426, 10.241], [6.925, 1.97, 3.84], [3.469, 0.602, 1.939], [5.283, 3.58, 3.618], [10.494, 7.137, 7.983], [0.99, 10.536, 6.947], [2.605, 7.828, 3.105], [10.035, 7.96, 1.497], [4.62, 4.148, 7.929]], "Si": [[4.053, 9.455, 5.361], [2.504, 3.615, 4.743], [4.774, 5.143, 3.72], [8.15, 9.057, 5.427], [10.106, 6.385, 0.995], [10.687, 9.105, 0.52], [10.663, 0.934, 1.945]]}}, "run_times": ["melt and quench on the learned potential PET-MAD-S 1.6 (with VASP's single points, to correct its pressure), 6 runs (95 to 102 atoms): 3,041 to 3,330 s each on 4 vCPUs (Intel Xeon).", "r²SCAN+rVV10 relaxation in VASP, 6 runs (95 to 102 atoms): 292 to 790 s each on 16 vCPUs (AMD EPYC, Intel Xeon).", "r²SCAN response to a field in VASP, 4 runs (97 to 102 atoms): 614 to 1,655 s each on 16 vCPUs (AMD EPYC, Intel Xeon).", "r²SCAN+rVV10 force constants in VASP, 4 runs (97 to 102 atoms): 441 to 781 s each on 16 vCPUs (AMD EPYC, Intel Xeon).", "r²SCAN+rVV10 elastic constants in VASP, 5 runs (95 to 102 atoms): 843 to 1,057 s each on 16 vCPUs (AMD EPYC).", "HSE06 levels in VASP, 4 runs (97 to 102 atoms): 154 to 203 s each on 16 vCPUs (AMD EPYC).", "r²SCAN optical spectrum in VASP, 4 runs (97 to 102 atoms): 444 to 731 s each on 16 vCPUs (AMD EPYC, Intel Xeon).", "r²SCAN+rVV10 elastic constants in VASP, with no result: 1,041 s on 16 vCPUs (AMD EPYC)."]}